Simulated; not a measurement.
{"formula": "LaAsO3", "space_group": "P2_1/c", "property": "Bader charges", "method": {"name": "r²SCAN, with Bader's analysis of the density", "program": "our DFT code", "known_error": "In our tests on over 100 crystals, our DFT code's and VASP's mean charges of an element differed by 0.01 e in the median, and by about 0.3 e at most, in perchlorates, where our DFT code's match a calculation with all the electrons."}, "notes": ["A Bader charge is not an oxidation state: in a salt it's usually smaller, and in an alloy it also counts how the atoms share the space.", "Our own script averages the atoms' charges, and gives any maximum of the density on a bond between two like atoms of a non-metal or metalloid to those atoms.", "The remaining notes are on the crystal's structure and ground state.", "The gap in r²SCAN is typically 20 to 30% too narrow, by our tests."], "values": {"mean_charges_e": {"La": 2.22, "As": 1.72, "O": -1.31}, "mean_basin_volumes_Å3": {"La": 18.2, "As": 15.0, "O": 14.2}}, "structure": {"cell": {"a": 6.48, "b": 7.035, "c": 8.512, "beta": 128.62}, "sites": [["La", "4e", 0.1473, 0.1443, 0.3708], ["As", "4e", 0.3687, 0.6701, 0.6146], ["O", "4e", 0.086, 0.6762, 0.9774], ["O", "4e", 0.2104, 0.0192, 0.9439], ["O", "4e", 0.3728, 0.6039, 0.816]], "relaxed_in": "r²SCAN", "starting_structure": "a calculated one from the Alexandria database"}, "ground_state": {"method": "r²SCAN", "program": "our DFT code", "energy_above_hull_meV_per_atom": 0, "magnetic_order": "none"}, "run_times": {"this_property": ["Our DFT code, r²SCAN single point with Bader charges (20 atoms, 126 k-points): 16 s on 16 vCPUs (AMD EPYC)."]}}